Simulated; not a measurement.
{"material": "amorphous Ba₀.₇Ti₀.₃O₁.₃ on 4H-SiC", "family": "amorphous insulators on GaN and silicon carbide", "design": {"channel": "4H-SiC", "host": "Ba", "guest": "Ti", "share": 0.3, "nitrogen": 0}, "what": "one periodic stack of amorphous Ba₀.₇Ti₀.₃O₁.₃ and 4H-SiC(0001), with two interfaces", "formula": "Ba28Ti12C120H24O64Si120", "method": "Quenched from the melt with the learned potential PET-MAD, and partly relaxed in r²SCAN with the channel's inner planes held. The barriers use this stack's line-up, HSE06 edges for the channel, and dielectric-dependent PBE0 edges for the vibrating glass. The channel is two mirrored halves, whose backs are capped with hydrogen and face each other across a gap.", "check_against_measurements": {"summary": "Barriers for holes were compared with 18 photoemission values from three groups, mostly of simple oxides on GaN. A change of insulator within one group's values was 0.63 eV off, against 1.03 eV for predicting no change, but among the metal oxides alone it was hardly better than predicting no change. Barriers for electrons failed the same check (1.6 eV off, no better than no change), and oxynitrides, the interface's own dipole and the other properties are unchecked.", "properties": {"barrier for holes": {"bar": "missed, with an error in a change of 0.63 eV, where 0.5 was allowed and predicting no change gives 1.03", "least_change_taken_as_resolved": "0.65 eV"}}, "failed": {"barrier for electrons": "an error in a change of 1.63 eV, against a bar of 0.50 and 1.60 for predicting no change"}}, "known_limit": "Against 12 measured cases on GaN and SiC, ten of this method's conduction edges were within about 0.8 eV, as often high as low. MgO's was about 3 eV too low, and that of an oxide of Al and Ti 1.5 eV too high. So a change in the barrier for electrons between insulators was no better than predicting none.", "caveats": ["By our own rule, a cell is partly crystallised if its cations' strongest Bragg peak is over half a perfect crystal's. Glassy ones have 0.15 to 0.4 of it, and some lie between.", "The hybrid's gaps of these glasses can miss those of real films by about 2 eV either way. Silica's is 9.9 eV against a measured 8.9 (Afanas'ev and Stesmans, 2000), and MgO's barriers on GaN are 2.3 eV for holes and 0.1 for electrons, against a measured 1.2 and 2.8 (Supardan and colleagues, 2019)."], "quench_ps": 13.8, "partly_crystallised": false, "strongest_bragg_peak_of_the_cations": 0.409, "barriers_ev": {"electrons": 0.98, "holes": 1.06}, "r2scan_gap_at_one_k_point_ev": 1.196, "largest_force_left_ev_angstrom": 0.298, "structure_from_learned_potential": {"lattice_angstrom": [[9.228, 5.328, 0.0], [-9.228, 5.328, 0.0], [0.0, 0.0, 50.932]], "sites_fractional": [["Si", 0.0002, 0.501, 0.5406], ["Si", 0.1722, 0.8369, 0.5388], ["Si", 0.0, 0.0003, 0.5406], ["Si", 0.1687, 0.3368, 0.54], ["Si", 0.3287, 0.6657, 0.5387], ["Si", 0.3445, 0.1702, 0.5402], ["Si", 0.4976, 0.5048, 0.5389], ["Si", 0.6665, 0.8378, 0.5387], ["Si", 0.4968, 0.0001, 0.5268], ["Si", 0.6675, 0.3381, 0.5308], ["Si", 0.8302, 0.669, 0.541], ["Si", 0.8311, 0.1661, 0.5408], ["C", 0.1651, 0.6667, 0.5262], ["C", 0.3327, 0.0041, 0.5241], ["C", 0.1723, 0.1684, 0.5281], ["C", 0.3327, 0.5027, 0.5257], ["C", 0.497, 0.8325, 0.5251], ["C", 0.501, 0.3389, 0.5256], ["C", 0.6657, 0.6692, 0.5266], ["C", 0.8342, 0.003, 0.5265], ["C", 0.6666, 0.1689, 0.5254], ["C", 0.835, 0.5038, 0.5265], ["C", 0.0003, 0.8329, 0.5273], ["C", 0.9982, 0.3329, 0.5273], ["Si", 0.1658, 0.6656, 0.4892], ["Si", 0.3311, 0.0004, 0.4873], ["Si", 0.1672, 0.1668, 0.49], ["Si", 0.3326, 0.5003, 0.4889], ["Si", 0.4991, 0.8313, 0.4876], ["Si", 0.4991, 0.3347, 0.488], ["Si", 0.6672, 0.6676, 0.4893], ["Si", 0.8349, 0.001, 0.4895], ["Si", 0.6683, 0.1677, 0.4871], ["Si", 0.8347, 0.5021, 0.4885], ["Si", 0.9993, 0.833, 0.4898], ["Si", 0.0004, 0.333, 0.4898], ["C", 0.1667, 0.5, 0.4764], ["C", 0.3333, 0.8333, 0.4764], ["C", 0.1667, 1.0, 0.4764], ["C", 0.3333, 0.3333, 0.4764], ["C", 0.5, 0.6667, 0.4764], ["C", 0.5, 0.1667, 0.4764], ["C", 0.6667, 0.5, 0.4764], ["C", 0.8333, 0.8333, 0.4764], ["C", 0.6667, 1.0, 0.4764], ["C", 0.8333, 0.3333, 0.4764], ["C", 0.0, 0.6667, 0.4764], ["C", 0.0, 0.1667, 0.4764], ["Si", 0.1667, 0.5, 0.4392], ["Si", 0.3333, 0.8333, 0.4392], ["Si", 0.1667, 1.0, 0.4392], ["Si", 0.3333, 0.3333, 0.4392], ["Si", 0.5, 0.6667, 0.4392], ["Si", 0.5, 0.1667, 0.4392], ["Si", 0.6667, 0.5, 0.4392], ["Si", 0.8333, 0.8333, 0.4392], ["Si", 0.6667, 1.0, 0.4392], ["Si", 0.8333, 0.3333, 0.4392], ["Si", 0.0, 0.6667, 0.4392], ["Si", 0.0, 0.1667, 0.4392], ["C", 0.1667, 0.6667, 0.4268], ["C", 0.3333, 0.0, 0.4268], ["C", 0.1667, 0.1667, 0.4268], ["C", 0.3333, 0.5, 0.4268], ["C", 0.5, 0.8333, 0.4268], ["C", 0.5, 0.3333, 0.4268], ["C", 0.6667, 0.6667, 0.4268], ["C", 0.8333, 0.0, 0.4268], ["C", 0.6667, 0.1667, 0.4268], ["C", 0.8333, 0.5, 0.4268], ["C", 0.0, 0.8333, 0.4268], ["C", 0.0, 0.3333, 0.4268], ["Si", 0.1667, 0.6667, 0.3897], ["Si", 0.3333, 0.0, 0.3897], ["Si", 0.1667, 0.1667, 0.3897], ["Si", 0.3333, 0.5, 0.3897], ["Si", 0.5, 0.8333, 0.3897], ["Si", 0.5, 0.3333, 0.3897], ["Si", 0.6667, 0.6667, 0.3897], ["Si", 0.8333, 0.0, 0.3897], ["Si", 0.6667, 0.1667, 0.3897], ["Si", 0.8333, 0.5, 0.3897], ["Si", 0.0, 0.8333, 0.3897], ["Si", 0.0, 0.3333, 0.3897], ["C", 1.0, 0.5, 0.3775], ["C", 0.1667, 0.8333, 0.3775], ["C", 0.0, 0.0, 0.3775], ["C", 0.1667, 0.3333, 0.3775], ["C", 0.3333, 0.6667, 0.3775], ["C", 0.3333, 0.1667, 0.3775], ["C", 0.5, 0.5, 0.3775], ["C", 0.6667, 0.8333, 0.3775], ["C", 0.5, 1.0, 0.3775], ["C", 0.6667, 0.3333, 0.3775], ["C", 0.8333, 0.6667, 0.3775], ["C", 0.8333, 0.1667, 0.3775], ["Si", 1.0, 0.5, 0.3403], ["Si", 0.1667, 0.8333, 0.3403], ["Si", 0.0, 0.0, 0.3403], ["Si", 0.1667, 0.3333, 0.3403], ["Si", 0.3333, 0.6667, 0.3403], ["Si", 0.3333, 0.1667, 0.3403], ["Si", 0.5, 0.5, 0.3403], ["Si", 0.6667, 0.8333, 0.3403], ["Si", 0.5, 1.0, 0.3403], ["Si", 0.6667, 0.3333, 0.3403], ["Si", 0.8333, 0.6667, 0.3403], ["Si", 0.8333, 0.1667, 0.3403], ["C", 0.1667, 0.6667, 0.3279], ["C", 0.3333, 0.0, 0.3279], ["C", 0.1667, 0.1667, 0.3279], ["C", 0.3333, 0.5, 0.3279], ["C", 0.5, 0.8333, 0.3279], ["C", 0.5, 0.3333, 0.3279], ["C", 0.6667, 0.6667, 0.3279], ["C", 0.8333, 0.0, 0.3279], ["C", 0.6667, 0.1667, 0.3279], ["C", 0.8333, 0.5, 0.3279], ["C", 0.0, 0.8333, 0.3279], ["C", 0.0, 0.3333, 0.3279], ["H", 0.1667, 0.6667, 0.3069], ["H", 0.3333, 0.0, 0.3069], ["H", 0.1667, 0.1667, 0.3069], ["H", 0.3333, 0.5, 0.3069], ["H", 0.5, 0.8333, 0.3069], ["H", 0.5, 0.3333, 0.3069], ["H", 0.6667, 0.6667, 0.3069], ["H", 0.8333, 0.0, 0.3069], ["H", 0.6667, 0.1667, 0.3069], ["H", 0.8333, 0.5, 0.3069], ["H", 0.0, 0.8333, 0.3069], ["H", 0.0, 0.3333, 0.3069], ["Si", 0.0033, 0.5023, 0.001], ["Si", 0.1642, 0.8323, 0.9982], ["Si", 0.0034, 0.0005, 0.997], ["Si", 0.1622, 0.3349, 0.9988], ["Si", 0.3304, 0.6661, 0.0014], ["Si", 0.3359, 0.1716, 0.9999], ["Si", 0.4986, 0.5067, 0.9992], ["Si", 0.6692, 0.8372, 0.0004], ["Si", 0.4954, 0.0044, 0.001], ["Si", 0.6681, 0.3368, 0.0087], ["Si", 0.8298, 0.6657, 0.9976], ["Si", 0.8344, 0.1681, 0.0005], ["C", 0.1663, 0.6687, 0.0128], ["C", 0.3299, 0.0016, 0.0123], ["C", 0.167, 0.1692, 0.0112], ["C", 0.3306, 0.4997, 0.0124], ["C", 0.4999, 0.837, 0.0122], ["C", 0.5018, 0.3395, 0.0129], ["C", 0.6668, 0.6695, 0.0119], ["C", 0.8364, 0.0027, 0.0116], ["C", 0.6661, 0.1672, 0.0127], ["C", 0.8359, 0.5035, 0.0127], ["C", 0.9974, 0.8319, 0.0109], ["C", 0.9976, 0.3337, 0.0131], ["Si", 0.1667, 0.6673, 0.0496], ["Si", 0.3315, 0.9994, 0.0493], ["Si", 0.166, 0.1665, 0.0486], ["Si", 0.3326, 0.4997, 0.0493], ["Si", 0.4997, 0.8335, 0.0495], ["Si", 0.4993, 0.3346, 0.0503], ["Si", 0.6671, 0.6678, 0.049], ["Si", 0.8349, 0.0004, 0.049], ["Si", 0.6666, 0.1657, 0.0505], ["Si", 0.8348, 0.502, 0.0503], ["Si", 0.9994, 0.8335, 0.0484], ["Si", 0.0002, 0.3332, 0.0497], ["C", 0.1667, 0.5, 0.0617], ["C", 0.3333, 0.8333, 0.0617], ["C", 0.1667, 1.0, 0.0617], ["C", 0.3333, 0.3333, 0.0617], ["C", 0.5, 0.6667, 0.0617], ["C", 0.5, 0.1667, 0.0617], ["C", 0.6667, 0.5, 0.0617], ["C", 0.8333, 0.8333, 0.0617], ["C", 0.6667, 1.0, 0.0617], ["C", 0.8333, 0.3333, 0.0617], ["C", 0.0, 0.6667, 0.0617], ["C", 0.0, 0.1667, 0.0617], ["Si", 0.1667, 0.5, 0.0989], ["Si", 0.3333, 0.8333, 0.0989], ["Si", 0.1667, 1.0, 0.0989], ["Si", 0.3333, 0.3333, 0.0989], ["Si", 0.5, 0.6667, 0.0989], ["Si", 0.5, 0.1667, 0.0989], ["Si", 0.6667, 0.5, 0.0989], ["Si", 0.8333, 0.8333, 0.0989], ["Si", 0.6667, 1.0, 0.0989], ["Si", 0.8333, 0.3333, 0.0989], ["Si", 0.0, 0.6667, 0.0989], ["Si", 0.0, 0.1667, 0.0989], ["C", 0.1667, 0.6667, 0.1113], ["C", 0.3333, 0.0, 0.1113], ["C", 0.1667, 0.1667, 0.1113], ["C", 0.3333, 0.5, 0.1113], ["C", 0.5, 0.8333, 0.1113], ["C", 0.5, 0.3333, 0.1113], ["C", 0.6667, 0.6667, 0.1113], ["C", 0.8333, 0.0, 0.1113], ["C", 0.6667, 0.1667, 0.1113], ["C", 0.8333, 0.5, 0.1113], ["C", 0.0, 0.8333, 0.1113], ["C", 0.0, 0.3333, 0.1113], ["Si", 0.1667, 0.6667, 0.1483], ["Si", 0.3333, 0.0, 0.1483], ["Si", 0.1667, 0.1667, 0.1483], ["Si", 0.3333, 0.5, 0.1483], ["Si", 0.5, 0.8333, 0.1483], ["Si", 0.5, 0.3333, 0.1483], ["Si", 0.6667, 0.6667, 0.1483], ["Si", 0.8333, 0.0, 0.1483], ["Si", 0.6667, 0.1667, 0.1483], ["Si", 0.8333, 0.5, 0.1483], ["Si", 0.0, 0.8333, 0.1483], ["Si", 0.0, 0.3333, 0.1483], ["C", 1.0, 0.5, 0.1606], ["C", 0.1667, 0.8333, 0.1606], ["C", 0.0, 0.0, 0.1606], ["C", 0.1667, 0.3333, 0.1606], ["C", 0.3333, 0.6667, 0.1606], ["C", 0.3333, 0.1667, 0.1606], ["C", 0.5, 0.5, 0.1606], ["C", 0.6667, 0.8333, 0.1606], ["C", 0.5, 1.0, 0.1606], ["C", 0.6667, 0.3333, 0.1606], ["C", 0.8333, 0.6667, 0.1606], ["C", 0.8333, 0.1667, 0.1606], ["Si", 1.0, 0.5, 0.1977], ["Si", 0.1667, 0.8333, 0.1977], ["Si", 0.0, 0.0, 0.1977], ["Si", 0.1667, 0.3333, 0.1977], ["Si", 0.3333, 0.6667, 0.1977], ["Si", 0.3333, 0.1667, 0.1977], ["Si", 0.5, 0.5, 0.1977], ["Si", 0.6667, 0.8333, 0.1977], ["Si", 0.5, 1.0, 0.1977], ["Si", 0.6667, 0.3333, 0.1977], ["Si", 0.8333, 0.6667, 0.1977], ["Si", 0.8333, 0.1667, 0.1977], ["C", 0.1667, 0.6667, 0.2101], ["C", 0.3333, 0.0, 0.2101], ["C", 0.1667, 0.1667, 0.2101], ["C", 0.3333, 0.5, 0.2101], ["C", 0.5, 0.8333, 0.2101], ["C", 0.5, 0.3333, 0.2101], ["C", 0.6667, 0.6667, 0.2101], ["C", 0.8333, 0.0, 0.2101], ["C", 0.6667, 0.1667, 0.2101], ["C", 0.8333, 0.5, 0.2101], ["C", 0.0, 0.8333, 0.2101], ["C", 0.0, 0.3333, 0.2101], ["H", 0.1667, 0.6667, 0.2311], ["H", 0.3333, 0.0, 0.2311], ["H", 0.1667, 0.1667, 0.2311], ["H", 0.3333, 0.5, 0.2311], ["H", 0.5, 0.8333, 0.2311], ["H", 0.5, 0.3333, 0.2311], ["H", 0.6667, 0.6667, 0.2311], ["H", 0.8333, 0.0, 0.2311], ["H", 0.6667, 0.1667, 0.2311], ["H", 0.8333, 0.5, 0.2311], ["H", 0.0, 0.8333, 0.2311], ["H", 0.0, 0.3333, 0.2311], ["O", 0.4127, 0.9805, 0.7041], ["Ba", 0.6717, 0.3739, 0.866], ["Ba", 0.5985, 0.3733, 0.9446], ["O", 0.4931, 0.5048, 0.9679], ["Ba", 0.4622, 0.4404, 0.7446], ["O", 0.6436, 0.8433, 0.5694], ["O", 0.53, 0.8938, 0.7712], ["O", 0.2302, 0.9581, 0.8107], ["O", 0.3829, 0.2391, 0.7874], ["Ti", 0.0576, 0.4043, 0.8891], ["O", 0.588, 0.5865, 0.7898], ["O", 0.5313, 0.0787, 0.8383], ["O", 0.816, 0.6576, 0.5725], ["O", 0.4827, 0.965, 0.6333], ["Ti", 0.3497, 0.0449, 0.8407], ["Ba", 0.4222, 0.7956, 0.8756], ["O", 0.2079, 0.378, 0.8763], ["Ba", 0.4944, 0.9661, 0.5871], ["O", 0.812, 0.8389, 0.8352], ["O", 0.5079, 0.6588, 0.6155], ["O", 0.1816, 0.3556, 0.5715], ["Ba", 0.6199, 0.1687, 0.7832], ["O", 0.3627, 0.2162, 0.8542], ["Ba", 0.8484, 0.1071, 0.8433], ["Ti", 0.8685, 0.5221, 0.6549], ["O", 0.9913, 0.5081, 0.5717], ["O", 0.6617, 0.8462, 0.9679], ["O", 0.4912, 0.8254, 0.9231], ["O", 0.9516, 0.1439, 0.6507], ["Ba", 0.527, 0.7995, 0.7154], ["O", 0.3632, 0.5548, 0.6937], ["Ti", 0.2279, 0.0719, 0.782], ["O", 0.1127, 0.955, 0.6342], ["O", 0.0764, 0.1001, 0.7737], ["O", 0.7676, 0.3453, 0.639], ["Ti", 0.4945, 0.8428, 0.9563], ["Ba", 0.2063, 0.3104, 0.6713], ["O", 0.7965, 0.1615, 0.5715], ["O", 0.1968, 0.4431, 0.7828], ["O", 0.0226, 0.2879, 0.9195], ["O", 0.8036, 0.6616, 0.8814], ["Ba", 0.3794, 0.442, 0.8221], ["Ba", 0.3224, 0.4912, 0.9314], ["O", 0.1032, 0.2325, 0.823], ["Ba", 0.9685, 0.3297, 0.6085], ["O", 0.9055, 0.3501, 0.8685], ["Ba", 0.3436, 0.6979, 0.6521], ["Ba", 0.2306, 0.0298, 0.9346], ["O", 0.0578, 0.5906, 0.6479], ["O", 0.7151, 0.9043, 0.8815], ["O", 0.7409, 0.4683, 0.8222], ["Ti", 0.2545, 0.2335, 0.882], ["Ba", 0.8959, 0.6684, 0.7309], ["O", 0.0073, 0.9989, 0.9655], ["Ba", 0.9319, 0.9011, 0.6696], ["Ba", 0.9875, 0.7449, 0.836], ["O", 0.3388, 0.6749, 0.969], ["Ba", 0.8504, 0.9914, 0.9255], ["O", 0.1097, 0.91, 0.7055], ["Ba", 0.7578, 0.866, 0.7786], ["Ba", 0.1982, 0.1669, 0.6034], ["O", 0.1041, 0.0752, 0.8942], ["Ba", 0.7835, 0.8422, 0.6062], ["Ti", 0.2858, 0.0252, 0.719], ["O", 0.8128, 0.6342, 0.9666], ["O", 0.3862, 0.2935, 0.9086], ["Ti", 0.0609, 0.2544, 0.7904], ["O", 0.1487, 0.5864, 0.9006], ["O", 0.2178, 0.8636, 0.569], ["O", 0.1662, 0.8261, 0.9667], ["O", 0.6579, 0.8398, 0.6726], ["O", 0.3367, 0.2096, 0.7106], ["Ba", 0.6172, 0.4097, 0.6042], ["O", 0.3365, 0.6702, 0.5711], ["O", 0.8277, 0.1742, 0.968], ["Ti", 0.7119, 0.751, 0.865], ["O", 0.8064, 0.6308, 0.6359], ["O", 0.392, 0.176, 0.5706], ["O", 0.257, 0.9022, 0.8631], ["O", 0.5007, 0.0093, 0.9685], ["Ti", 0.7314, 0.5422, 0.7903], ["Ba", 0.7059, 0.0974, 0.6641], ["O", 0.6872, 0.7044, 0.7336], ["O", 0.9051, 0.7075, 0.7858], ["O", 0.8089, 0.5321, 0.6877], ["O", 0.4812, 0.4926, 0.5708], ["O", 0.2389, 0.4585, 0.6204], ["O", 0.6973, 0.4245, 0.7623], ["O", 0.865, 0.1817, 0.793], ["O", 0.993, 0.9952, 0.5721], ["O", 0.4176, 0.3176, 0.6411], ["Ba", 0.5839, 0.5579, 0.6701], ["O", 0.2707, 0.9794, 0.756], ["Ti", 0.3662, 0.5457, 0.5937], ["Ba", 0.2863, 0.753, 0.778], ["Ba", 0.9816, 0.66, 0.9286], ["O", 0.8345, 0.3782, 0.9288], ["O", 0.5211, 0.6302, 0.8597], ["Ti", 0.9477, 0.3354, 0.9483], ["Ba", 0.0486, 0.7309, 0.6043], ["Ba", 0.3516, 0.068, 0.6575], ["O", 0.3658, 0.1919, 0.969], ["O", 0.0044, 0.5015, 0.969], ["O", 0.1399, 0.3433, 0.9675]]}, "structure_after_r2scan": {"lattice_angstrom": [[9.228, 5.328, 0.0], [-9.228, 5.328, 0.0], [0.0, 0.0, 50.932]], "sites_fractional": [["Si", 0.9996, 0.4983, 0.5402], ["Si", 0.1695, 0.837, 0.5392], ["Si", 0.9988, 0.0007, 0.5401], ["Si", 0.1707, 0.335, 0.5405], ["Si", 0.3292, 0.6647, 0.5393], ["Si", 0.3472, 0.1695, 0.5394], ["Si", 0.4986, 0.5055, 0.5386], ["Si", 0.6678, 0.8372, 0.5387], ["Si", 0.4967, 0.9991, 0.5288], ["Si", 0.6672, 0.3367, 0.5302], ["Si", 0.8327, 0.6695, 0.5406], ["Si", 0.8288, 0.1646, 0.5397], ["C", 0.1652, 0.6668, 0.5267], ["C", 0.3325, 0.0014, 0.5241], ["C", 0.173, 0.1675, 0.528], ["C", 0.3326, 0.502, 0.5259], ["C", 0.4975, 0.832, 0.5254], ["C", 0.5018, 0.3395, 0.5251], ["C", 0.6672, 0.6693, 0.5265], ["C", 0.8335, 0.0026, 0.526], ["C", 0.6656, 0.1679, 0.5243], ["C", 0.8353, 0.5026, 0.5262], ["C", 0.0002, 0.8338, 0.5269], ["C", 0.9995, 0.3314, 0.5273], ["Si", 0.166, 0.6657, 0.4896], ["Si", 0.3313, 0.9997, 0.4875], ["Si", 0.1676, 0.1666, 0.4902], ["Si", 0.3325, 0.5004, 0.4892], ["Si", 0.4988, 0.8313, 0.488], ["Si", 0.4994, 0.335, 0.4879], ["Si", 0.6675, 0.6678, 0.4894], ["Si", 0.8347, 0.0007, 0.4893], ["Si", 0.6677, 0.1671, 0.4868], ["Si", 0.8345, 0.5017, 0.4884], ["Si", 0.9994, 0.8331, 0.4898], ["Si", 0.0009, 0.3325, 0.4899], ["C", 0.1667, 0.5, 0.4764], ["C", 0.3333, 0.8333, 0.4764], ["C", 0.1667, 1.0, 0.4764], ["C", 0.3333, 0.3333, 0.4764], ["C", 0.5, 0.6667, 0.4764], ["C", 0.5, 0.1667, 0.4764], ["C", 0.6667, 0.5, 0.4764], ["C", 0.8333, 0.8333, 0.4764], ["C", 0.6667, 1.0, 0.4764], ["C", 0.8333, 0.3333, 0.4764], ["C", 0.0, 0.6667, 0.4764], ["C", 0.0, 0.1667, 0.4764], ["Si", 0.1667, 0.5, 0.4392], ["Si", 0.3333, 0.8333, 0.4392], ["Si", 0.1667, 1.0, 0.4392], ["Si", 0.3333, 0.3333, 0.4392], ["Si", 0.5, 0.6667, 0.4392], ["Si", 0.5, 0.1667, 0.4392], ["Si", 0.6667, 0.5, 0.4392], ["Si", 0.8333, 0.8333, 0.4392], ["Si", 0.6667, 1.0, 0.4392], ["Si", 0.8333, 0.3333, 0.4392], ["Si", 0.0, 0.6667, 0.4392], ["Si", 0.0, 0.1667, 0.4392], ["C", 0.1667, 0.6667, 0.4268], ["C", 0.3333, 0.0, 0.4268], ["C", 0.1667, 0.1667, 0.4268], ["C", 0.3333, 0.5, 0.4268], ["C", 0.5, 0.8333, 0.4268], ["C", 0.5, 0.3333, 0.4268], ["C", 0.6667, 0.6667, 0.4268], ["C", 0.8333, 0.0, 0.4268], ["C", 0.6667, 0.1667, 0.4268], ["C", 0.8333, 0.5, 0.4268], ["C", 0.0, 0.8333, 0.4268], ["C", 0.0, 0.3333, 0.4268], ["Si", 0.1667, 0.6667, 0.3897], ["Si", 0.3333, 0.0, 0.3897], ["Si", 0.1667, 0.1667, 0.3897], ["Si", 0.3333, 0.5, 0.3897], ["Si", 0.5, 0.8333, 0.3897], ["Si", 0.5, 0.3333, 0.3897], ["Si", 0.6667, 0.6667, 0.3897], ["Si", 0.8333, 0.0, 0.3897], ["Si", 0.6667, 0.1667, 0.3897], ["Si", 0.8333, 0.5, 0.3897], ["Si", 0.0, 0.8333, 0.3897], ["Si", 0.0, 0.3333, 0.3897], ["C", 1.0, 0.5, 0.3775], ["C", 0.1667, 0.8333, 0.3775], ["C", 0.0, 0.0, 0.3775], ["C", 0.1667, 0.3333, 0.3775], ["C", 0.3333, 0.6667, 0.3775], ["C", 0.3333, 0.1667, 0.3775], ["C", 0.5, 0.5, 0.3775], ["C", 0.6667, 0.8333, 0.3775], ["C", 0.5, 1.0, 0.3775], ["C", 0.6667, 0.3333, 0.3775], ["C", 0.8333, 0.6667, 0.3775], ["C", 0.8333, 0.1667, 0.3775], ["Si", 1.0, 0.5, 0.3403], ["Si", 0.1667, 0.8333, 0.3403], ["Si", 0.0, 0.0, 0.3403], ["Si", 0.1667, 0.3333, 0.3403], ["Si", 0.3333, 0.6667, 0.3403], ["Si", 0.3333, 0.1667, 0.3403], ["Si", 0.5, 0.5, 0.3403], ["Si", 0.6667, 0.8333, 0.3403], ["Si", 0.5, 1.0, 0.3403], ["Si", 0.6667, 0.3333, 0.3403], ["Si", 0.8333, 0.6667, 0.3403], ["Si", 0.8333, 0.1667, 0.3403], ["C", 0.1667, 0.6667, 0.3279], ["C", 0.3333, 0.0, 0.3279], ["C", 0.1667, 0.1667, 0.3279], ["C", 0.3333, 0.5, 0.3279], ["C", 0.5, 0.8333, 0.3279], ["C", 0.5, 0.3333, 0.3279], ["C", 0.6667, 0.6667, 0.3279], ["C", 0.8333, 0.0, 0.3279], ["C", 0.6667, 0.1667, 0.3279], ["C", 0.8333, 0.5, 0.3279], ["C", 0.0, 0.8333, 0.3279], ["C", 0.0, 0.3333, 0.3279], ["H", 0.1667, 0.6667, 0.3069], ["H", 0.3333, 0.0, 0.3069], ["H", 0.1667, 0.1667, 0.3069], ["H", 0.3333, 0.5, 0.3069], ["H", 0.5, 0.8333, 0.3069], ["H", 0.5, 0.3333, 0.3069], ["H", 0.6667, 0.6667, 0.3069], ["H", 0.8333, 0.0, 0.3069], ["H", 0.6667, 0.1667, 0.3069], ["H", 0.8333, 0.5, 0.3069], ["H", 0.0, 0.8333, 0.3069], ["H", 0.0, 0.3333, 0.3069], ["Si", 0.0019, 0.4983, 0.0004], ["Si", 0.163, 0.8283, 0.9982], ["Si", 0.0019, 0.9979, 0.9974], ["Si", 0.1617, 0.332, 0.9989], ["Si", 0.3295, 0.6629, 0.0007], ["Si", 0.3358, 0.1696, 0.9997], ["Si", 0.4992, 0.5043, 0.9989], ["Si", 0.6677, 0.8343, 0.0002], ["Si", 0.4944, 0.0017, 0.0007], ["Si", 0.6677, 0.3346, 0.0088], ["Si", 0.8302, 0.664, 0.9969], ["Si", 0.8334, 0.1648, 0.0006], ["C", 0.1654, 0.665, 0.0125], ["C", 0.3292, 0.9992, 0.0121], ["C", 0.1667, 0.1672, 0.0112], ["C", 0.3308, 0.4976, 0.0121], ["C", 0.4986, 0.8342, 0.0121], ["C", 0.5015, 0.3373, 0.0129], ["C", 0.667, 0.6677, 0.0116], ["C", 0.8348, 0.9997, 0.0117], ["C", 0.6652, 0.1649, 0.0126], ["C", 0.8356, 0.5016, 0.0123], ["C", 0.9973, 0.8298, 0.0109], ["C", 0.9969, 0.3311, 0.013], ["Si", 0.1666, 0.6663, 0.0493], ["Si", 0.3311, 0.9988, 0.0491], ["Si", 0.166, 0.166, 0.0485], ["Si", 0.3327, 0.4995, 0.0491], ["Si", 0.4991, 0.8329, 0.0493], ["Si", 0.4994, 0.3343, 0.0503], ["Si", 0.6672, 0.6676, 0.0488], ["Si", 0.8347, 0.9998, 0.049], ["Si", 0.6664, 0.1655, 0.0505], ["Si", 0.8347, 0.5016, 0.0501], ["Si", 0.9992, 0.8329, 0.0482], ["Si", 0.0002, 0.3328, 0.0495], ["C", 0.1667, 0.5, 0.0617], ["C", 0.3333, 0.8333, 0.0617], ["C", 0.1667, 1.0, 0.0617], ["C", 0.3333, 0.3333, 0.0617], ["C", 0.5, 0.6667, 0.0617], ["C", 0.5, 0.1667, 0.0617], ["C", 0.6667, 0.5, 0.0617], ["C", 0.8333, 0.8333, 0.0617], ["C", 0.6667, 1.0, 0.0617], ["C", 0.8333, 0.3333, 0.0617], ["C", 0.0, 0.6667, 0.0617], ["C", 0.0, 0.1667, 0.0617], ["Si", 0.1667, 0.5, 0.0989], ["Si", 0.3333, 0.8333, 0.0989], ["Si", 0.1667, 1.0, 0.0989], ["Si", 0.3333, 0.3333, 0.0989], ["Si", 0.5, 0.6667, 0.0989], ["Si", 0.5, 0.1667, 0.0989], ["Si", 0.6667, 0.5, 0.0989], ["Si", 0.8333, 0.8333, 0.0989], ["Si", 0.6667, 1.0, 0.0989], ["Si", 0.8333, 0.3333, 0.0989], ["Si", 0.0, 0.6667, 0.0989], ["Si", 0.0, 0.1667, 0.0989], ["C", 0.1667, 0.6667, 0.1113], ["C", 0.3333, 0.0, 0.1113], ["C", 0.1667, 0.1667, 0.1113], ["C", 0.3333, 0.5, 0.1113], ["C", 0.5, 0.8333, 0.1113], ["C", 0.5, 0.3333, 0.1113], ["C", 0.6667, 0.6667, 0.1113], ["C", 0.8333, 0.0, 0.1113], ["C", 0.6667, 0.1667, 0.1113], ["C", 0.8333, 0.5, 0.1113], ["C", 0.0, 0.8333, 0.1113], ["C", 0.0, 0.3333, 0.1113], ["Si", 0.1667, 0.6667, 0.1483], ["Si", 0.3333, 0.0, 0.1483], ["Si", 0.1667, 0.1667, 0.1483], ["Si", 0.3333, 0.5, 0.1483], ["Si", 0.5, 0.8333, 0.1483], ["Si", 0.5, 0.3333, 0.1483], ["Si", 0.6667, 0.6667, 0.1483], ["Si", 0.8333, 0.0, 0.1483], ["Si", 0.6667, 0.1667, 0.1483], ["Si", 0.8333, 0.5, 0.1483], ["Si", 0.0, 0.8333, 0.1483], ["Si", 0.0, 0.3333, 0.1483], ["C", 1.0, 0.5, 0.1606], ["C", 0.1667, 0.8333, 0.1606], ["C", 0.0, 0.0, 0.1606], ["C", 0.1667, 0.3333, 0.1606], ["C", 0.3333, 0.6667, 0.1606], ["C", 0.3333, 0.1667, 0.1606], ["C", 0.5, 0.5, 0.1606], ["C", 0.6667, 0.8333, 0.1606], ["C", 0.5, 1.0, 0.1606], ["C", 0.6667, 0.3333, 0.1606], ["C", 0.8333, 0.6667, 0.1606], ["C", 0.8333, 0.1667, 0.1606], ["Si", 1.0, 0.5, 0.1977], ["Si", 0.1667, 0.8333, 0.1977], ["Si", 0.0, 0.0, 0.1977], ["Si", 0.1667, 0.3333, 0.1977], ["Si", 0.3333, 0.6667, 0.1977], ["Si", 0.3333, 0.1667, 0.1977], ["Si", 0.5, 0.5, 0.1977], ["Si", 0.6667, 0.8333, 0.1977], ["Si", 0.5, 1.0, 0.1977], ["Si", 0.6667, 0.3333, 0.1977], ["Si", 0.8333, 0.6667, 0.1977], ["Si", 0.8333, 0.1667, 0.1977], ["C", 0.1667, 0.6667, 0.2101], ["C", 0.3333, 0.0, 0.2101], ["C", 0.1667, 0.1667, 0.2101], ["C", 0.3333, 0.5, 0.2101], ["C", 0.5, 0.8333, 0.2101], ["C", 0.5, 0.3333, 0.2101], ["C", 0.6667, 0.6667, 0.2101], ["C", 0.8333, 0.0, 0.2101], ["C", 0.6667, 0.1667, 0.2101], ["C", 0.8333, 0.5, 0.2101], ["C", 0.0, 0.8333, 0.2101], ["C", 0.0, 0.3333, 0.2101], ["H", 0.1667, 0.6667, 0.2311], ["H", 0.3333, 0.0, 0.2311], ["H", 0.1667, 0.1667, 0.2311], ["H", 0.3333, 0.5, 0.2311], ["H", 0.5, 0.8333, 0.2311], ["H", 0.5, 0.3333, 0.2311], ["H", 0.6667, 0.6667, 0.2311], ["H", 0.8333, 0.0, 0.2311], ["H", 0.6667, 0.1667, 0.2311], ["H", 0.8333, 0.5, 0.2311], ["H", 0.0, 0.8333, 0.2311], ["H", 0.0, 0.3333, 0.2311], ["O", 0.3946, 0.9123, 0.6988], ["Ba", 0.6643, 0.3135, 0.8665], ["Ba", 0.6026, 0.3682, 0.944], ["O", 0.4968, 0.5007, 0.9675], ["Ba", 0.4595, 0.3798, 0.7439], ["O", 0.6475, 0.8421, 0.5695], ["O", 0.5233, 0.8288, 0.7711], ["O", 0.2223, 0.8946, 0.8092], ["O", 0.387, 0.1806, 0.7907], ["Ti", 0.0551, 0.3678, 0.889], ["O", 0.586, 0.5193, 0.7893], ["O", 0.5117, 0.0156, 0.8394], ["O", 0.8259, 0.6588, 0.5721], ["O", 0.5219, 0.955, 0.635], ["Ti", 0.334, 0.9926, 0.8399], ["Ba", 0.4317, 0.7704, 0.8734], ["O", 0.199, 0.3392, 0.8741], ["Ba", 0.5022, 0.9582, 0.5893], ["O", 0.8132, 0.7826, 0.8356], ["O", 0.5142, 0.6581, 0.6159], ["O", 0.1865, 0.3485, 0.5721], ["Ba", 0.6149, 0.1007, 0.7851], ["O", 0.3573, 0.1679, 0.855], ["Ba", 0.8796, 0.0606, 0.8447], ["Ti", 0.8456, 0.477, 0.6535], ["O", 0.9863, 0.4965, 0.5714], ["O", 0.658, 0.8414, 0.9677], ["O", 0.4978, 0.8323, 0.9222], ["O", 0.9772, 0.1129, 0.6408], ["Ba", 0.552, 0.7758, 0.716], ["O", 0.3715, 0.5554, 0.6893], ["Ti", 0.2369, 0.0182, 0.781], ["O", 0.183, 0.9448, 0.6364], ["O", 0.0894, 0.0488, 0.7702], ["O", 0.7463, 0.3082, 0.635], ["Ti", 0.4919, 0.8396, 0.9557], ["Ba", 0.2154, 0.3204, 0.663], ["O", 0.7837, 0.1572, 0.57], ["O", 0.1946, 0.3812, 0.7803], ["O", 0.0199, 0.2593, 0.9201], ["O", 0.7906, 0.5996, 0.8814], ["Ba", 0.3786, 0.3918, 0.8213], ["Ba", 0.3224, 0.4736, 0.9314], ["O", 0.115, 0.1709, 0.8204], ["Ba", 0.9691, 0.305, 0.6053], ["O", 0.9038, 0.3031, 0.868], ["Ba", 0.3199, 0.7107, 0.6568], ["Ba", 0.2198, 0.0206, 0.9365], ["O", 0.0358, 0.5404, 0.6514], ["O", 0.72, 0.8558, 0.882], ["O", 0.7376, 0.3994, 0.8219], ["Ti", 0.2548, 0.2023, 0.8815], ["Ba", 0.8714, 0.5917, 0.7287], ["O", 0.0046, 0.9958, 0.9658], ["Ba", 0.9886, 0.8879, 0.6692], ["Ba", 0.9805, 0.6766, 0.835], ["O", 0.3383, 0.6689, 0.9681], ["Ba", 0.8389, 0.9672, 0.9263], ["O", 0.0927, 0.8328, 0.7101], ["Ba", 0.7516, 0.7956, 0.7794], ["Ba", 0.2016, 0.1278, 0.6024], ["O", 0.0998, 0.0475, 0.8933], ["Ba", 0.7898, 0.8334, 0.6055], ["Ti", 0.2783, 0.9609, 0.7166], ["O", 0.8173, 0.6339, 0.9658], ["O", 0.3826, 0.2713, 0.9087], ["Ti", 0.0641, 0.1916, 0.7883], ["O", 0.1464, 0.5519, 0.9003], ["O", 0.2045, 0.8667, 0.5699], ["O", 0.1645, 0.8171, 0.9668], ["O", 0.7211, 0.8397, 0.6766], ["O", 0.3181, 0.1377, 0.705], ["Ba", 0.6265, 0.4046, 0.599], ["O", 0.3369, 0.6687, 0.5716], ["O", 0.8244, 0.1658, 0.9681], ["Ti", 0.7087, 0.6988, 0.8653], ["O", 0.8183, 0.6122, 0.6348], ["O", 0.4044, 0.1776, 0.5693], ["O", 0.2398, 0.8507, 0.8621], ["O", 0.4998, 0.0063, 0.9682], ["Ti", 0.7263, 0.4702, 0.7898], ["Ba", 0.7474, 0.0712, 0.6621], ["O", 0.6651, 0.6332, 0.7344], ["O", 0.8975, 0.6368, 0.7847], ["O", 0.7644, 0.4653, 0.6853], ["O", 0.4864, 0.496, 0.5704], ["O", 0.2335, 0.4784, 0.6207], ["O", 0.689, 0.3521, 0.7617], ["O", 0.8687, 0.1151, 0.7928], ["O", 0.9868, 0.9986, 0.5714], ["O", 0.4214, 0.3242, 0.6342], ["Ba", 0.5926, 0.5693, 0.6654], ["O", 0.3024, 0.948, 0.7544], ["Ti", 0.3688, 0.5442, 0.5951], ["Ba", 0.2756, 0.6905, 0.7735], ["Ba", 0.9868, 0.643, 0.9271], ["O", 0.8358, 0.3594, 0.9275], ["O", 0.517, 0.5906, 0.8587], ["Ti", 0.9496, 0.322, 0.9482], ["Ba", 0.0622, 0.7009, 0.6054], ["Ba", 0.437, 0.1191, 0.6581], ["O", 0.3671, 0.1919, 0.9688], ["O", 0.9997, 0.4905, 0.9683], ["O", 0.1395, 0.3377, 0.9674]]}, "definitions": "The barrier for holes is the channel's valence edge less the insulator's, and that for electrons is the insulator's conduction edge less the channel's. By our own rule, the glass's valence edge passes over one filled level for every 20 anions, which in oxides usually puts it 0.2 to 0.7 eV under the highest, and with nitrogen can put it further. Its conduction edge passes over up to as many empty levels that are spread over fewer than ten atoms.", "run_times": ["r²SCAN and HSE06 on the channel's crystal (8 atoms): 8 s on 16 vCPUs (Intel Xeon).", "melt, quench and vibrations of the glass with PET-MAD, 6 runs (92 atoms): 1,592 to 2,067 s each on 4 vCPUs (AMD EPYC).", "r²SCAN relaxation of the glass in the DFT code, 6 runs (92 atoms): 388 to 968 s each on 16 vCPUs (Intel Xeon).", "levels of the glass in the DFT code, once with HSE06 and twice with dielectric-dependent PBE0, 6 runs (92 atoms): 387 to 538 s each on 16 vCPUs (Intel Xeon).", "melt and quench of the insulator on the channel with PET-MAD, 10 runs (272 atoms): 1,308 to 2,145 s each on 16 vCPUs (AMD EPYC).", "r²SCAN relaxation of the stack in the DFT code, 10 runs (368 atoms): 304 to 616 s each on 16 vCPUs (Intel Xeon)."]}